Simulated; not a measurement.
{"formula": "Zr2Zn3Al", "space_group": "Fmmm", "property": "optical response and colour of a metal", "method": {"name": "r²SCAN", "program": "dft", "known_error": "In our tests on 21 metals, its reflectance near 633 nm missed the measured one by 4 percentage points in the median, but by 19 to 28 in copper, TiN and AuAl₂, and in an earlier test by 38 in VN."}, "notes": ["The spectrum is that of independent particles, without local fields or spin–orbit coupling. The free electrons' damping isn't calculated, but taken as 0.1 eV. The transitions between bands are smeared by 0.1 eV, and their lifetimes, which would smooth peaks and dips, are left out.", "A reflectance is a flat surface's at normal incidence, and the colour is that of its mirror reflection in daylight. They and ε are means over polarisations. The film is free-standing and has that mean ε, and the sunlight is AM1.5G. The sphere is far smaller than the wavelength, and a value for a range is a mean over photon energy. The dip is the lowest clear local minimum from 390 to 750 nm, and its place is only rough.", "The lowest plasmon is taken as the first energy at which ε₁ rises through zero with an ε₂ under 2, or under 5 if that zero is sharp. The strongest peak of energy loss can lie far higher. Over 8 eV ε₁ often grazes zero, so the plasmon can be many eV wide, and another zero could have counted. Its energy hasn't been tested against measurement."], "values": {"unscreened_plasma_energy_of_free_electrons_eV": 3.41, "least_unscreened_plasma_energy_over_polarisations_eV": 3.13, "polarisation_of_plasmon_and_onset": "along a", "lowest_plasmon_eV": 15.57, "interband_onset_eV": null, "reflectance_percent": {"450 nm": 41, "550 nm": 47, "633 nm": 49, "650 nm": 49}, "permittivity_at_633_nm": {"ε1": 3.1, "ε2": 17}, "dip_in_reflectance": {"wavelength_nm": 400, "reflectance_percent": 38}, "interband_ε2": {"0.5 eV": 32, "0.75 eV": 24, "1 eV": 26, "1.25 eV": 22, "1.5 eV": 19, "2 eV": 17, "3 eV": 11, "5 eV": 11}, "colour_CIELAB": {"L*": 74, "a*": 0, "b*": 7, "C*": 7}, "sunlight_absorbed_by_an_opaque_piece_percent": 49, "daylight_through_a_10_nm_film_percent": 30, "width_of_hyperbolic_range_eV": 0.0, "absorption_of_a_small_sphere_in_water_um2_per_um3": {"400 to 700 nm": 16, "700 to 1350 nm": 6.0}, "mean_interband_ε2_from_800_to_2500_nm": 24}, "structure": {"cell": {"a": 6.474, "b": 8.595, "c": 14.882}, "sites": [["Zr", "8f", 0.25, 0.25, 0.25], ["Zr", "8g", 0.2473, 0, 0], ["Zn", "8i", 0, 0, 0.1656], ["Zn", "16m", 0, 0.2485, 0.0827], ["Al", "8i", 0, 0, 0.3337]], "relaxed_in": "r²SCAN", "starting_structure": "a guess, made by putting other elements into a known structure and scaling its cell"}, "ground_state": {"method": "r²SCAN", "program": "dft", "energy_above_hull_meV_per_atom": 14, "magnetic_order": "none"}, "notes_on_the_results": {"notes": ["The free electrons' plasma energy is 3.41 eV (3.8 along a, 3.1 along b and 3.3 along c). The plasmon is given for light polarised along a, where the crystal conducts best. That polarisation's ε₁ first rises through zero at 2.47 eV, but with an ε₂ of 11 that is too damped to count as a plasmon. The lowest zero that is sharp, or has little loss, is the plasmon at 15.57 eV.", "Up to 8 eV, the mean ε₂ of the transitions between bands has local peaks of 18 at 4.4 eV and 11 at 5.8 eV. For light polarised along a, the ε₂ of the transitions between bands is already over 1 at 0.3 eV, the lowest energy that is looked at, so no onset is given. A clear window, in which it stays under 1 just above the plasmon, is looked for only where the plasmon lies under 5 eV.", "At 633 nm, by axis, ε is −2.6 + 17i along a, 6.3 + 17i along b and 5.7 + 17i along c. Depending on the polarisation, it reflects 55% along a, 46% along b and 46% along c, a contrast of 8 points by the unrounded values.", "The absorption of a small sphere of it in water has no strong, clear peak between 0.5 and 5 eV, but rises to 47 μm² per μm³ by 5 eV. The sphere's plasmon needs ε₁ near −3.5 and a small ε₂.", "From 0.66 eV to 2.46 eV, ε₁ is negative for one polarisation and positive for another, and that is the widest of several such stretches. But to count as hyperbolic it has to be larger in size than ε₂ in both, and no such range is 0.05 eV wide. Within that stretch it comes nearest at 0.84 eV, where ε is −16 + 28i along a, 9.8 + 27i along b and 9.8 + 26i along c."]}, "run_times": {"this_property": ["r²SCAN single point with independent-particle optics (12 atoms, 297 k-points, 146 bands, k·p interpolation between the k-points): 3.0 min on 4 vCPUs (Intel Xeon)."]}}